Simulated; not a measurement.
{"formula": "Sr8InSn2", "space_group": "C2/m", "property": "magnetic ground state among collinear orders", "method": {"name": "r²SCAN", "program": "dft", "known_error": "On metals with no moment on V to Ni or in an f shell in our tests, it told rightly whether a magnet has a net moment or is an antiferromagnet in 4 of 7, gave moments to 7 of 18 that have no magnetic order, and made weak magnets' moments several times too large. Its competing phases and elements may have used any of our builds. Put on one zero, their energies agreed within 0.13 meV per atom in nine of ten, but about one magnetic run in fifty ended in another state."}, "notes": ["The moments are spins alone, and a site's is that within a sphere whose radius is about 0.4 of its atom's shortest bond.", "A label such as Sr1 counts that element's sites, in the structure's order.", "The values with spin–orbit coupling rest on a further run, with no atom moved and the spins started along c. All the others leave it out.", "The polarisation is averaged over about 0.1 eV."], "caution": "Some of these results are doubtful; see the notes after them.", "values": {"magnetic_order": "ferromagnetic", "kind_of_order_is_decided_in_this_method": false, "net_moment_μB_per_formula_unit": 0.66, "magnetisation_T": 0.017, "site_moments_μB": {"Sr1": 0.04, "Sr2": 0.04, "Sr3": 0.06, "In": -0.2}, "spin_polarisation_at_fermi_level_percent": 64, "with_spin_orbit": {"sizes_of_spin_moments_μB": {"In": 0.2}, "net_spin_moment_μB_per_formula_unit": 0.79}, "without_it_on_the_same_k_points": {"sizes_of_spin_moments_μB": {"In": 0.2}, "net_spin_moment_μB_per_formula_unit": 0.79}, "list_of_orders": [{"order": "spins opposed in all of the In–Sr1 pairs at 3.55 Å, none of the Sr1–Sr1 pairs at 5.67 Å, none of the In–In pairs at 5.67 Å and half of the Sr1–Sr1 pairs at 7.05 Å (0.1 μB on Sr)", "energy_meV_per_magnetic_atom": -3.3}, {"order": "parallel spins on Sr1 with In opposed (0.2 μB on Sr and 0.1 μB on In)", "energy_meV_per_magnetic_atom": 0}, {"order": "parallel spins", "energy_meV_per_magnetic_atom": 24}, {"order": "the ground state's order", "energy_meV_per_magnetic_atom": 39}]}, "structure": {"cell": {"a": 21.107, "b": 5.64, "c": 7.897, "beta": 104.12}, "sites": [["Sr", "4i", 0.0926, 0, 0.4447], ["Sr", "4i", 0.1626, 0, 0.9616], ["Sr", "4i", 0.2905, 0, 0.6882], ["Sr", "4i", 0.4646, 0, 0.2075], ["In", "2a", 0, 0, 0], ["Sn", "4i", 0.3078, 0, 0.2771]], "relaxed_in": "r²SCAN", "starting_structure": "a calculated one from the Alexandria database"}, "ground_state": {"method": "r²SCAN", "program": "dft", "energy_above_hull_meV_per_atom": 60}, "notes_on_the_results": {"notes": ["By their coarse meshes of k-points, the list's energies can be several meV off.", "The magnetic order is undecided, since the lowest states are too close to rank with confidence. One of them has opposed spins and no net moment, and the values are for another. DFT often gives a metal weak moments that the real one lacks, so this one's may not be real.", "This is the lowest state found from 13 collinear starts. The list's distances and energies, per In, are from rougher runs with fewer k-points, on the structure relaxed from parallel spins. With the two compared states relaxed and with the full k-points, none of them lies lower. The list leaves out further states, from +48 up."]}}